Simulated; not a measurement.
{"formula": "V4GeC2P", "space_group": "P-6m2", "property": "plasma frequency and Fermi velocity", "method": {"name": "r²SCAN", "program": "The DFT code and BoltzTraP2 26.3.1", "known_error": "In our tests on 28 metals, its plasma frequencies missed the measured ones by 13% in the median and were mostly too high, most of all in the magnets Fe and FeSn, at 1.7 and 2.6 times the measured."}, "notes": ["BoltzTraP2 interpolated the bands from 208 irreducible k-points. The sums over the Fermi surface are at 300 K, without spin–orbit coupling. The plasma frequency is Drude's, unscreened. All electrons are taken to have one mean free path λ, which isn't calculated. Correlations that make electrons heavier are left out."], "values": {"plasma_frequency_eV": 4.07, "rms_fermi_velocity_1e5_m_per_s": 3.18, "resistivity_times_mean_free_path_1e-16_ohm_m2": 10.9, "lowest_plasma_frequency_eV": 3.88, "highest_plasma_frequency_eV": 4.16, "resistivity_times_mean_free_path_along_best_axis_1e-16_ohm_m2": 10.3, "resistivity_times_mean_free_path_along_worst_axis_1e-16_ohm_m2": 12.1}, "structure": {"cell": {"a": 3.029, "c": 11.461}, "sites": [["V", "2g", 0, 0, 0.3567], ["V", "2h", "1/3", "2/3", 0.1699], ["Ge", "1a", 0, 0, 0], ["C", "2i", "2/3", "1/3", 0.2596], ["P", "1d", "1/3", "2/3", 0.5]], "relaxed_in": "r²SCAN", "starting_structure": "a calculated one from the Open Quantum Materials Database"}, "ground_state": {"method": "r²SCAN", "program": "dft", "energy_above_hull_meV_per_atom": 7, "magnetic_order": "none"}, "notes_on_the_results": {"notes": ["The plasma frequency is 4.16 eV in the ab plane and 3.88 along c, with a root mean square of 4.07. On their own k-mesh, these sums have 0.71 states per eV and atom at the Fermi level.", "The resistivity times λ is 10.3 × 10⁻¹⁶ Ω m² in the ab plane and 12.1 along c, with a harmonic mean of 10.9."]}, "run_times": {"this_property": ["r²SCAN single point with band energies, 2 runs (8 atoms, 676 k-points): 17 s (bands at 81 k-points) and 22 s (bands at 208 k-points) on 4 vCPUs (AMD EPYC).", "r²SCAN single point with band energies (8 atoms, 676 k-points, bands at 320 k-points): 8 s on 16 vCPUs (AMD EPYC).", "BoltzTraP2, band interpolation and Boltzmann transport, 2 runs (8 atoms, 5 bands): 5 s (81 irreducible k-points) and 5 s (208 irreducible k-points) on 4 vCPUs (AMD EPYC).", "Together these used 5.4 vCPU-minutes."]}}